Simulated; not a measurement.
{"formula": "RbMnW2O8", "space_group": "C2/m", "property": "magnetic ground state among collinear orders", "method": {"name": "r²SCAN+U (U = 1.7 eV on Mn and 3 eV on W)", "program": "dft", "known_error": "On oxides and halides with a U in our tests, it told rightly whether a magnet has a net moment or is an antiferromagnet in 158 of 184, missed measured ordered moments by 0.3 μB on average, and gave an order to 10 of 11 that really have none. Its competing phases and elements may have used any of our builds. Put on one zero, their energies agreed within 0.13 meV per atom in nine of ten, but about one magnetic run in fifty ended in another state."}, "notes": ["The moments are spins alone, and a site's is that within a sphere whose radius is about 0.4 of its atom's shortest bond.", "A label such as O1 counts that element's sites, in the structure's order.", "The values with spin–orbit coupling rest on a further run, with no atom moved and the spins started along c. All the others leave it out.", "In our tests on oxides, the gap in r²SCAN with a U missed measured ones by 0.5 eV on average, and was about as often too wide as too narrow."], "caution": "Some of these results are doubtful; see the notes after them.", "values": {"magnetic_order": "antiferromagnetic", "kind_of_order_is_decided_in_this_method": true, "net_moment_μB_per_formula_unit": 0.0, "site_moments_μB": {"Mn": [3.31, -3.31], "O1": [0.03, -0.03]}, "with_spin_orbit": {"sizes_of_spin_moments_μB": {"Mn": 3.31}}, "without_it_on_the_same_k_points": {"sizes_of_spin_moments_μB": {"Mn": 3.31}}, "list_of_orders": [{"order": "the ground state's order (spins opposed in all of the Mn–Mn pairs at 5.65 Å, half at 5.78 Å and all at 7.45 Å)", "energy_meV_per_magnetic_atom": -3.8}, {"order": "spins opposed in all of the Mn–Mn pairs at 5.65 Å, half at 5.78 Å and none at 7.45 Å", "energy_meV_per_magnetic_atom": -3.7}, {"order": "spins opposed in none of the Mn–Mn pairs at 5.65 Å, all at 5.78 Å and all at 7.45 Å", "energy_meV_per_magnetic_atom": -1.8}, {"order": "spins opposed in none of the Mn–Mn pairs at 5.65 Å, all at 5.78 Å and none at 7.45 Å", "energy_meV_per_magnetic_atom": -1.8}, {"order": "parallel spins", "energy_meV_per_magnetic_atom": 0}]}, "structure": {"cell": {"a": 10.09, "b": 5.652, "c": 7.447, "beta": 93.13}, "sites": [["Rb", "2a", 0, 0, 0], ["Mn", "2c", 0, 0, 0.5], ["W", "4i", 0.3395, 0, 0.2675], ["O", "4i", 0.177, 0, 0.3431], ["O", "4i", 0.33, 0, 0.0335], ["O", "8j", 0.072, 0.2369, 0.6598]], "relaxed_in": "r²SCAN+U (U = 1.7 eV on Mn and 3 eV on W)", "starting_structure": "a calculated one from the Open Quantum Materials Database"}, "ground_state": {"method": "r²SCAN+U", "program": "dft", "energy_above_hull_meV_per_atom": 58}, "notes_on_the_results": {"notes": ["By their coarse meshes of k-points, the list's energies can be several meV off.", "Spins are opposed in all of the Mn–Mn pairs at 5.65 Å and in half at 5.78 Å. The spins form alternating (1 1 −1) layers, 4.2 Å apart.", "This is the lowest state found from six collinear starts. The list's distances and energies, per Mn, are from rougher runs with fewer k-points, on the structure relaxed from parallel spins. With the full k-points, and relaxed only where that promised a gain, this state lies 3.7 meV per Mn below parallel spins. Relaxing this order promised next to no gain, so its structure is the one to which the parallel start relaxed. The list leaves out further states, from 0.0 up.", "The electrons with a U may settle in several states, and this is the lowest that a search found in this cell."]}}